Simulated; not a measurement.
{"material": "amorphous SiO₂/largely crystalline HfO₂ with an oxide layer of 75% Zr and 25% B", "family": "dipole layers between amorphous silica and largely crystalline hafnia", "design": {"dopant": "B", "codopant": "Zr", "share": 75}, "added_cations_1e14_per_cm2": {"B": 1.81, "Zr": 5.44}, "method": "Learned potentials made this structure. NEP89 quenched the two films, and PET-MAD relaxed them, and then, with every mass set to 25 u, melted the middle of the stack at 5000 K, held it at 3200 K for 4.5 ps, cooled it to 1400 K in 9 ps and then to 100 K, and relaxed it. r²SCAN at 500 eV (PAW, Γ point, dipole correction) then relaxed it for up to 12 steps, towards 0.12 eV/Å. Atoms tagged 0 stayed where the potentials put them, and those tagged 2 moved as one body. The undoped stacks' and crystalline oxides' values were calculated beforehand in the DFT code, with the same PAW files. A threshold shift is the vacuum step of a blank, which is the same stack with a layer of HfO₂, less this stack's.", "check_against_measurements": "This method missed its check: for six elements, differences between mean shifts were 0.32 V off, where 0.25 was allowed and predicting no change gives 0.44. That supports a large change's direction, and not its size. The other quantities are unchecked. No measured shift was compared for B. No measured shift was compared for Zr.", "limits": "There is no silicon channel, gate metal or fixed charge, and the layer was put at the interface by hand. The potentials have no explicit long-range electrostatics. PET-MAD's energies favour large dipoles more than r²SCAN's do, so it probably exaggerates differences between layers. The slab's free faces can set its gap. The melt's height is fixed by an assumed volume for each oxide, which the added thickness mostly repeats.", "note": "This is one small glass. Its step scatters from glass to glass by 0.6 to 1.2 V, depending on the layer, so only the mean of many is a prediction. A state's shares are as the DFT code divides it among the atoms, and another division would give other shares.", "zero_of_the_shifts": "The blank only adds HfO₂ to HfO₂, which should shift nothing, yet its vacuum step lies 0.26 ± 0.05 V from that of the stack with no layer, for an unknown cause. So the zero of these shifts is unsure by about that much, and those from the blank were mostly more negative than the measured ones. This layer's mean shift is negative from the blank and positive from the stack with no layer, so the calculation doesn't show which way it moves a threshold.", "threshold_shift_of_all_cells_V": {"mean": -0.106, "standard_error": 0.074, "cells": 128, "mean_from_the_stack_with_no_layer": 0.158}, "r2SCAN": {"vacuum_step_hafnia_less_silica_eV": -0.909, "slab_gap_eV": 3.467, "highest_filled_state_shares": {"O": 0.93, "Si": 0.0, "Hf": 0.06, "B": 0.0, "Zr": 0.0}, "lowest_empty_state_shares": {"O": 0.31, "Si": 0.01, "Hf": 0.06, "B": 0.0, "Zr": 0.62}, "threshold_shift_V": -0.43, "largest_force_left_eV_per_angstrom": 0.073, "dopants": {"B": {"effective_coordination_number": 2.96, "oxygen_bond_angstrom": 1.372, "share_of_its_oxygens_on_Si": 0.5, "share_of_its_oxygens_on_Hf": 0.17}, "Zr": {"effective_coordination_number": 4.84, "oxygen_bond_angstrom": 2.066, "share_of_its_oxygens_on_Si": 0.54, "share_of_its_oxygens_on_Hf": 0.39}}, "Si_O_Si_bridges": 39, "oxygens_on_one_Si": 18, "O_O_bonds": 0}, "structure_from_the_learned_potentials": {"cell_angstrom": [10.5, 10.5, 29.0], "elements": "O Si O O O O Si O O O Si O O O Si O O Si O Si O Si O O O Si O Si Si O Si Si O O O O Si O O O O O Si O O O O O Si Si Si Si O O O O O O O O Si O O Si Si Si O O Si O Si O Hf O O O Hf Hf Hf O O O Hf Hf O O O Hf Hf O O Hf O O O O Hf O O Hf Hf Hf O O O O O O Hf O Hf O O O O O Hf O Hf Hf O Hf O Hf O O O O O O Hf O Hf O O O O O Hf Hf O O O O O O O O B Zr O Zr O O O O B O Zr Zr Zr O O Zr O O O", "tags": "10101111011001011011101010001011110111000010000100101010010000010110110022222221112212211212111112211222112221112121212121212121221122121211121111111111111111111111111", "positions_angstrom": [[6.82, 6.935, 11.98], [9.276, 6.598, 8.734], [1.305, 9.99, 10.132], [2.996, 5.014, 5.017], [7.743, 1.969, 11.136], [9.28, 6.284, 12.843], [2.135, 4.36, 15.637], [9.702, 5.976, 20.216], [1.563, 6.036, 6.748], [8.744, 6.335, 10.236], [10.482, 0.226, 10.775], [9.256, 2.443, 7.302], [2.486, 1.594, 8.742], [6.378, 10.363, 10.484], [8.118, 1.306, 7.191], [9.09, 10.492, 9.97], [3.33, 5.707, 12.115], [5.619, 5.34, 8.288], [3.646, 0.492, 11.061], [2.664, 0.267, 9.69], [5.821, 5.912, 16.735], [3.418, 9.474, 7.271], [1.676, 3.965, 11.228], [8.483, 7.932, 8.216], [4.612, 8.487, 10.927], [4.455, 5.193, 5.72], [5.246, 6.572, 5.358], [1.819, 4.564, 6.084], [5.044, 9.971, 11.253], [4.248, 5.209, 7.378], [4.87, 9.564, 14.247], [0.588, 3.311, 10.222], [9.219, 4.786, 15.101], [9.623, 3.809, 10.67], [0.328, 7.123, 8.68], [7.587, 4.507, 11.927], [9.144, 6.284, 14.471], [3.677, 3.157, 12.811], [0.644, 3.569, 8.589], [4.739, 2.2, 7.434], [10.146, 8.079, 6.306], [4.772, 8.794, 6.695], [8.135, 6.056, 11.715], [6.522, 4.073, 7.769], [7.016, 1.912, 6.157], [3.622, 9.763, 8.874], [6.17, 6.789, 7.816], [5.256, 10.41, 12.838], [5.922, 2.996, 6.678], [5.887, 7.631, 6.442], [7.654, 0.762, 10.076], [8.675, 8.676, 6.79], [10.142, 10.369, 12.301], [8.685, 10.321, 6.839], [0.54, 1.742, 10.616], [0.257, 4.085, 5.981], [2.465, 3.141, 6.606], [6.289, 4.116, 14.82], [2.119, 8.528, 7.124], [7.323, 1.287, 8.605], [10.026, 3.853, 7.435], [3.101, 0.407, 6.538], [5.366, 3.873, 5.418], [5.176, 5.121, 15.436], [0.922, 7.451, 7.187], [8.555, 3.23, 11.731], [3.781, 4.364, 15.763], [9.201, 5.213, 7.835], [2.577, 4.366, 12.559], [5.311, 5.482, 9.859], [3.167, 1.871, 7.286], [7.318, 8.254, 5.952], [9.754, 2.399, 22.453], [8.399, 9.403, 23.914], [3.148, 5.899, 23.924], [8.399, 5.899, 23.915], [9.767, 5.898, 22.447], [7.098, 4.146, 23.553], [9.767, 9.4, 22.445], [7.038, 9.729, 17.471], [1.359, 5.452, 16.554], [7.704, 6.829, 14.917], [1.852, 7.649, 23.554], [7.104, 7.65, 23.545], [4.348, 4.075, 18.372], [8.34, 0.663, 21.963], [5.949, 2.401, 23.982], [0.518, 2.18, 17.645], [8.176, 7.637, 19.829], [3.091, 4.142, 21.972], [1.819, 4.534, 14.007], [1.844, 0.651, 23.561], [3.696, 8.596, 18.137], [6.276, 7.606, 18.534], [7.2, 5.86, 20.182], [1.748, 9.59, 20.123], [5.57, 9.616, 18.899], [0.697, 2.399, 23.983], [5.62, 4.147, 22.169], [8.179, 0.539, 16.522], [2.994, 4.152, 19.861], [4.515, 5.9, 22.451], [0.371, 4.147, 22.17], [5.959, 5.904, 23.973], [4.334, 0.723, 18.258], [4.2, 2.4, 20.315], [3.103, 7.651, 21.969], [5.618, 0.653, 22.169], [4.502, 2.401, 22.46], [1.49, 1.48, 13.515], [2.812, 0.743, 19.688], [4.302, 5.9, 20.262], [5.96, 9.398, 23.975], [8.849, 7.055, 17.909], [5.63, 7.651, 22.157], [9.387, 0.851, 18.126], [7.097, 0.652, 23.552], [9.277, 2.368, 20.359], [4.514, 9.401, 22.453], [0.266, 6.05, 18.107], [3.14, 2.402, 23.942], [2.653, 7.939, 19.803], [8.341, 4.14, 21.965], [8.618, 4.23, 19.826], [0.707, 5.903, 23.978], [4.24, 9.42, 20.402], [3.148, 9.402, 23.925], [7.059, 9.331, 20.214], [0.371, 0.654, 22.17], [3.09, 0.663, 21.974], [5.734, 5.622, 18.84], [1.834, 5.863, 19.455], [1.846, 4.146, 23.56], [8.391, 2.401, 23.932], [1.71, 0.456, 17.757], [0.381, 7.65, 22.16], [5.926, 8.995, 15.27], [8.354, 7.652, 21.96], [8.458, 0.448, 19.921], [5.579, 2.369, 18.274], [9.516, 9.263, 20.301], [0.707, 9.397, 23.976], [10.026, 4.067, 18.284], [9.733, 2.029, 15.922], [6.88, 2.119, 16.641], [6.923, 3.878, 18.764], [6.638, 1.109, 19.335], [8.095, 0.944, 14.513], [10.026, 8.684, 15.358], [3.321, 1.291, 13.177], [3.077, 7.721, 15.574], [4.947, 6.625, 11.462], [9.184, 2.767, 13.162], [3.812, 0.167, 14.839], [1.755, 2.556, 19.364], [1.717, 2.926, 16.259], [3.88, 7.376, 14.561], [10.268, 7.377, 15.015], [7.144, 7.811, 16.512], [2.204, 9.123, 16.823], [8.052, 3.167, 14.987], [8.821, 9.087, 15.857], [4.709, 6.286, 14.387], [10.133, 0.882, 14.016], [4.081, 8.304, 13.531], [0.49, 9.686, 15.244], [1.172, 7.95, 17.984]]}, "structure_after_r2SCAN": {"cell_angstrom": [10.5, 10.5, 29.0], "elements": "O Si O O O O Si O O O Si O O O Si O O Si O Si O Si O O O Si O Si Si O Si Si O O O O Si O O O O O Si O O O O O Si Si Si Si O O O O O O O O Si O O Si Si Si O O Si O Si O Hf O O O Hf Hf Hf O O O Hf Hf O O O Hf Hf O O Hf O O O O Hf O O Hf Hf Hf O O O O O O Hf O Hf O O O O O Hf O Hf Hf O Hf O Hf O O O O O O Hf O Hf O O O O O Hf Hf O O O O O O O O B Zr O Zr O O O O B O Zr Zr Zr O O Zr O O O", "tags": "10101111011001011011101010001011110111000010000100101010010000010110110022222221112212211212111112211222112221112121212121212121221122121211121111111111111111111111111", "positions_angstrom": [[6.852, 6.902, 11.974], [9.276, 6.598, 8.734], [1.253, 9.922, 9.991], [2.996, 5.014, 5.017], [7.638, 1.881, 11.142], [9.371, 6.115, 12.726], [2.231, 4.181, 15.497], [9.842, 5.819, 19.974], [1.563, 6.036, 6.748], [8.731, 6.302, 10.208], [10.437, 0.118, 10.686], [9.256, 2.443, 7.302], [2.486, 1.594, 8.742], [6.294, 10.298, 10.383], [8.118, 1.306, 7.191], [9.01, 10.404, 9.945], [3.276, 5.598, 11.976], [5.619, 5.34, 8.288], [3.582, 0.405, 11.041], [2.614, 0.243, 9.659], [5.893, 5.754, 16.51], [3.418, 9.474, 7.271], [1.596, 3.841, 11.193], [8.483, 7.932, 8.216], [4.584, 8.373, 10.812], [4.455, 5.193, 5.72], [5.246, 6.572, 5.358], [1.819, 4.564, 6.084], [4.974, 9.863, 11.146], [4.248, 5.209, 7.378], [4.846, 9.329, 14.101], [0.518, 3.222, 10.183], [9.35, 4.634, 15.018], [9.521, 3.691, 10.536], [0.328, 7.123, 8.68], [7.552, 4.447, 11.864], [9.267, 6.11, 14.353], [3.688, 3.047, 12.67], [0.644, 3.569, 8.589], [4.739, 2.2, 7.434], [10.146, 8.079, 6.306], [4.772, 8.794, 6.695], [8.133, 5.989, 11.679], [6.522, 4.073, 7.769], [7.016, 1.912, 6.157], [3.622, 9.763, 8.874], [6.17, 6.789, 7.816], [5.212, 10.256, 12.746], [5.922, 2.996, 6.678], [5.887, 7.631, 6.442], [7.59, 0.697, 10.058], [8.675, 8.676, 6.79], [10.18, 10.194, 12.204], [8.685, 10.321, 6.839], [0.46, 1.644, 10.538], [0.257, 4.085, 5.981], [2.465, 3.141, 6.606], [6.382, 3.955, 14.612], [2.119, 8.528, 7.124], [7.323, 1.287, 8.605], [10.026, 3.853, 7.435], [3.101, 0.407, 6.538], [5.366, 3.873, 5.418], [5.263, 4.942, 15.227], [0.922, 7.451, 7.187], [8.494, 3.154, 11.653], [3.88, 4.168, 15.555], [9.201, 5.213, 7.835], [2.568, 4.248, 12.449], [5.337, 5.46, 9.863], [3.167, 1.871, 7.286], [7.318, 8.254, 5.952], [9.916, 2.24, 22.223], [8.562, 9.244, 23.684], [3.311, 5.74, 23.694], [8.561, 5.739, 23.685], [9.929, 5.739, 22.216], [7.26, 3.987, 23.323], [9.929, 9.241, 22.215], [7.046, 9.577, 17.165], [1.508, 5.268, 16.439], [7.811, 6.642, 14.744], [2.014, 7.489, 23.324], [7.266, 7.49, 23.315], [4.457, 3.94, 18.149], [8.503, 0.504, 21.733], [6.112, 2.242, 23.752], [0.614, 2.018, 17.482], [8.304, 7.486, 19.615], [3.253, 3.982, 21.742], [1.837, 4.403, 13.903], [2.007, 0.492, 23.331], [3.827, 8.448, 17.911], [6.401, 7.449, 18.318], [7.338, 5.707, 19.959], [1.892, 9.426, 19.918], [5.688, 9.465, 18.678], [0.859, 2.24, 23.753], [5.782, 3.987, 21.939], [8.238, 0.401, 16.346], [3.116, 4.011, 19.645], [4.677, 5.74, 22.221], [0.533, 3.987, 21.94], [6.121, 5.745, 23.743], [4.441, 0.571, 18.041], [4.374, 2.251, 20.073], [3.266, 7.492, 21.739], [5.781, 0.494, 21.939], [4.665, 2.241, 22.23], [1.54, 1.346, 13.346], [2.937, 0.576, 19.485], [4.444, 5.751, 20.038], [6.122, 9.238, 23.745], [8.963, 6.926, 17.685], [5.792, 7.492, 21.927], [9.498, 0.668, 17.911], [7.26, 0.493, 23.322], [9.429, 2.207, 20.122], [4.676, 9.242, 22.223], [0.384, 5.915, 17.942], [3.303, 2.243, 23.712], [2.793, 7.778, 19.583], [8.504, 3.981, 21.734], [8.74, 4.064, 19.607], [0.87, 5.743, 23.747], [4.376, 9.255, 20.176], [3.31, 9.243, 23.695], [7.2, 9.174, 19.975], [0.533, 0.494, 21.94], [3.252, 0.504, 21.744], [5.862, 5.466, 18.626], [1.963, 5.703, 19.279], [2.008, 3.987, 23.33], [8.553, 2.242, 23.702], [1.821, 0.292, 17.569], [0.544, 7.491, 21.93], [5.959, 8.734, 15.034], [8.516, 7.492, 21.73], [8.592, 0.285, 19.714], [5.666, 2.218, 18.112], [9.657, 9.105, 20.068], [0.869, 9.237, 23.746], [10.143, 3.905, 18.075], [9.844, 1.858, 15.747], [6.979, 1.998, 16.462], [7.031, 3.708, 18.58], [6.778, 0.923, 19.088], [8.17, 0.83, 14.354], [10.125, 8.532, 15.19], [3.38, 1.198, 13.156], [3.153, 7.468, 15.395], [4.946, 6.562, 11.517], [9.214, 2.686, 13.031], [3.756, -0.143, 14.766], [1.892, 2.402, 19.171], [1.83, 2.727, 16.08], [3.918, 7.14, 14.367], [10.375, 7.216, 14.894], [7.241, 7.648, 16.311], [2.335, 8.989, 16.612], [8.148, 3.036, 14.854], [8.906, 8.959, 15.631], [4.781, 6.074, 14.134], [10.203, 0.713, 13.904], [4.09, 8.075, 13.324], [0.598, 9.524, 15.066], [1.318, 7.791, 17.791]]}, "run_times": ["melt and quench of 2 cells with the learned potential PET-MAD, 64 runs (167 atoms): 2,121 to 6,222 s each on 4 vCPUs (AMD EPYC, Intel Xeon).", "r²SCAN relaxation, 128 runs (167 atoms): 126 to 1,137 s each on 16 vCPUs (AMD EPYC, Intel Xeon).", "HSE06 single point, 4 runs (167 atoms): 639 to 1,405 s each on 16 vCPUs (AMD EPYC, Intel Xeon)."]}